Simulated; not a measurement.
{"formula": "CoP3", "space_group": "Im-3", "property": "phonon spectrum", "method": {"name": "harmonic phonons by finite displacements in r²SCAN", "program": "The DFT code for the forces and phonopy 4.13 for the interpolation, with our own scripts for the force constants and sums", "known_error": "In our tests on crystals that r²SCAN makes metals without moments, the entropy at 298 K was typically 2% from the measured one and at worst 13% too low (13 crystals), the highest optical frequency at Γ, without any longitudinal shift, typically 4% and at worst 14% (14), and the zone's boundary wasn't tested."}, "notes": ["The force constants are from frozen waves at 3 distinct wavevectors, on a superlattice that is at least 13 Å across.", "The electrons are smeared by 0.15 eV, which weakens any anomaly that comes from the Fermi surface.", "The sums over the modes are given whether or not the crystal survives to each temperature, and leave out anharmonicity, thermal expansion and the electrons' part.", "The k-points can move a metal's low modes far: in our tests a denser mesh raised one by half in one metal, and made a large imaginary one real in another.", "An instability that the Fermi surface causes between the calculated wavevectors could be missed, as could a weak one to a uniform strain.", "The Debye temperature is that of a Debye spectrum with the same mean frequency, and can lie far from the usual one, which rests on the sound waves.", "The dispersion's lines are in the reciprocal axes of the conventional cell, and run from Γ up to the wave that doubles the primitive cell. A point with * is interpolated, which is least sure for the lowest branches, and can make a real mode imaginary."], "caution": "Some of these results are doubtful; see the notes after them.", "values": {"has_imaginary_modes": false, "highest_frequency_cm-1": 487, "optical_frequencies_at_gamma_cm-1": [216, 216, 216, 231, 246, 246, 246, 257, 257, 257, 259, 259, 303, 303, 303, 315, 315, 315, 333, 333, 333, 356, 356, 367, 367, 367, 390, 396, 396, 396, 413, 416, 416, 416, 419, 419, 419, 432, 432, 450, 472, 472, 487, 487, 487], "frequencies_at_zone_boundary_cm-1": {"N": [143, 144, 155, 171, 198, 210, 221, 230, 241, 248, 248, 253, 257, 257, 280, 280, 287, 292, 293, 306, 320, 337, 341, 347, 370, 377, 378, 380, 387, 387, 391, 398, 400, 402, 403, 404, 411, 415, 419, 425, 440, 453, 467, 470, 471, 476, 477, 480], "H": [150, 150, 150, 201, 201, 201, 221, 221, 221, 238, 238, 238, 275, 275, 275, 294, 294, 298, 298, 298, 298, 358, 358, 358, 376, 376, 376, 384, 384, 384, 385, 385, 395, 395, 400, 402, 402, 402, 422, 422, 422, 470, 471, 471, 471, 475, 485, 485]}, "dispersion_cm-1": {"(ζ, 0, 0)": {"ζ = 0": [0, 0, 0, 216, 216, 216, 231, 246, 246, 246, 257, 257, 257, 259, 259, 303, 303, 303, 315, 315, 315, 333, 333, 333, 356, 356, 367, 367, 367, 390, 396, 396, 396, 413, 416, 416, 416, 419, 419, 419, 432, 432, 450, 472, 472, 487, 487, 487], "ζ = 1/2*": [109, 109, 174, 182, 193, 209, 225, 228, 230, 242, 245, 261, 261, 271, 278, 285, 285, 294, 300, 303, 318, 337, 347, 350, 364, 371, 377, 377, 378, 388, 393, 397, 400, 400, 408, 409, 411, 415, 419, 421, 427, 460, 462, 469, 476, 477, 478, 485], "ζ = 1": [150, 150, 150, 201, 201, 201, 221, 221, 221, 238, 238, 238, 275, 275, 275, 294, 294, 298, 298, 298, 298, 358, 358, 358, 376, 376, 376, 384, 384, 384, 385, 385, 395, 395, 400, 402, 402, 402, 422, 422, 422, 470, 471, 471, 471, 475, 485, 485]}, "(ζ, ζ, 0)": {"ζ = 0": [0, 0, 0, 216, 216, 216, 231, 246, 246, 246, 257, 257, 257, 259, 259, 303, 303, 303, 315, 315, 315, 333, 333, 333, 356, 356, 367, 367, 367, 390, 396, 396, 396, 413, 416, 416, 416, 419, 419, 419, 432, 432, 450, 472, 472, 487, 487, 487], "ζ = 1/4*": [80, 86, 128, 199, 203, 210, 221, 235, 240, 245, 252, 256, 262, 271, 274, 288, 288, 294, 309, 310, 324, 327, 339, 342, 362, 364, 373, 377, 378, 389, 394, 395, 402, 404, 405, 410, 414, 418, 419, 426, 436, 445, 457, 471, 472, 482, 483, 484], "ζ = 1/2": [143, 144, 155, 171, 198, 210, 221, 230, 241, 248, 248, 253, 257, 257, 280, 280, 287, 292, 293, 306, 320, 337, 341, 347, 370, 377, 378, 380, 387, 387, 391, 398, 400, 402, 403, 404, 411, 415, 419, 425, 440, 453, 467, 470, 471, 476, 477, 480]}, "(ζ, ζ, ζ)": {"ζ = 0": [0, 0, 0, 216, 216, 216, 231, 246, 246, 246, 257, 257, 257, 259, 259, 303, 303, 303, 315, 315, 315, 333, 333, 333, 356, 356, 367, 367, 367, 390, 396, 396, 396, 413, 416, 416, 416, 419, 419, 419, 432, 432, 450, 472, 472, 487, 487, 487], "ζ = 1/2*": [153, 153, 180, 180, 180, 216, 216, 216, 243, 245, 245, 245, 278, 278, 278, 278, 282, 282, 300, 300, 300, 343, 343, 343, 378, 378, 378, 385, 385, 385, 397, 397, 397, 406, 406, 406, 406, 406, 422, 443, 443, 443, 469, 469, 469, 476, 476, 476], "ζ = 1": [150, 150, 150, 201, 201, 201, 221, 221, 221, 238, 238, 238, 275, 275, 275, 294, 294, 298, 298, 298, 298, 358, 358, 358, 376, 376, 376, 384, 384, 384, 385, 385, 395, 395, 400, 402, 402, 402, 422, 422, 422, 470, 471, 471, 471, 475, 485, 485]}}, "density_of_states": {"bin_width_cm-1": 25, "percent_of_modes": [0, 0, 0, 1, 1, 2, 3, 4, 4, 9, 6, 10, 5, 5, 5, 15, 13, 4, 8, 6]}, "mean_frequency_cm-1": 336, "mean_frequency_by_element_cm-1": {"Co": 298, "P": 348}, "debye_temperature_of_the_mean_frequency_K": 644, "widest_gap_cm-1": 0, "zero_point_energy_meV_per_atom": 62.4, "vibrational_free_energy_meV_per_atom": {"50 K": 62, "100 K": 62, "200 K": 56, "298 K": 42, "600 K": -37, "1000 K": -199}, "vibrational_entropy_J_per_K_mol_atoms": {"50 K": 0.3, "100 K": 2.3, "200 K": 9.8, "298 K": 17.0, "600 K": 32.4, "1000 K": 44.7}, "isochoric_heat_capacity_J_per_K_mol_atoms": {"50 K": 1.0, "100 K": 6.0, "200 K": 15.6, "298 K": 19.9, "600 K": 23.5, "1000 K": 24.4}, "isochoric_specific_heat_at_298_K_J_per_g_K": 0.525, "mean_on_site_force_constant_N_per_m": {"Co": 336, "P": 239}, "rms_displacement_along_one_axis_at_298_K_Å": {"Co": 0.049, "P": 0.058}, "rms_displacement_along_one_axis_at_0_K_Å": {"Co": 0.033, "P": 0.042}}, "measured": ["Measured: standard entropy 98.4 J/(mol K) (298 K)."], "structure": {"cell": {"a": 7.69}, "sites": [["Co", "8c", 0.25, 0.25, 0.25], ["P", "24g", 0, 0.1455, 0.3478]], "relaxed_in": "r²SCAN", "starting_structure": "a measured one from the Crystallography Open Database"}, "ground_state": {"method": "r²SCAN", "program": "dft", "energy_above_hull_meV_per_atom": 0, "magnetic_order": "none"}, "notes_on_the_results": {"notes": ["The zone's boundary is listed only where a wave doubles the cell. The softest mode there has 73% of its kinetic energy on P and 27% on Co, and moves the atoms mostly across the wavevector. P moves furthest.", "The spectrum has no gap wider than 6 cm⁻¹.", "It's calculated as a metal, without LO–TO splitting, so if the real crystal has a gap, the top of each band of modes may be too low.", "The remaining notes are on the crystal's structure and ground state.", "The ground state's bands, in r²SCAN, touch or overlap only slightly, and that functional can close a real gap."]}, "run_times": {"this_property": ["r²SCAN single point (16 atoms, 8×8×8 k-mesh): 17 s on 4 vCPUs (AMD EPYC).", "r²SCAN single point, 23 runs: from 26 s (16 atoms, 8×8×8 k-mesh) to 2.1 min (32 atoms, 256 k-points) on 16 vCPUs, summing to 26 min.", "phonopy, phonon spectrum and thermal properties from given force constants (16 atoms): 2 s on 4 vCPUs (Intel Xeon).", "phonopy, phonon density of states from given force constants (16 atoms): 2 s on 4 vCPUs (Intel Xeon).", "phonopy, phonon dispersion from given force constants (16 atoms): 1 s on 4 vCPUs (Intel Xeon).", "Together these used 7.0 vCPU-hours."]}}